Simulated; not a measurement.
{"material": "amorphous SiO₂/largely crystalline HfO₂ with an oxide layer of 50% Ge and 50% Lu", "family": "dipole layers between amorphous silica and largely crystalline hafnia", "design": {"dopant": "Ge", "codopant": "Lu", "share": 50}, "added_cations_1e14_per_cm2": {"Ge": 3.63, "Lu": 3.63}, "method": "Learned potentials made this structure. NEP89 quenched the two films, and PET-MAD relaxed them, and then, with every mass set to 25 u, melted the middle of the stack at 5000 K, held it at 3200 K for 4.5 ps, cooled it to 1400 K in 9 ps and then to 100 K, and relaxed it. r²SCAN at 500 eV (PAW, Γ point, dipole correction) then relaxed it for up to 12 steps, towards 0.12 eV/Å. Atoms tagged 0 stayed where the potentials put them, and those tagged 2 moved as one body. The undoped stacks' and crystalline oxides' values were calculated beforehand in the DFT code, with the same PAW files. A threshold shift is the vacuum step of a blank, which is the same stack with a layer of HfO₂, less this stack's.", "check_against_measurements": "This method missed its check: for six elements, differences between mean shifts were 0.32 V off, where 0.25 was allowed and predicting no change gives 0.44. That supports a large change's direction, and not its size. The other quantities are unchecked. No measured shift was compared for Ge. No measured shift was compared for Lu.", "limits": "There is no silicon channel, gate metal or fixed charge, and the layer was put at the interface by hand. The potentials have no explicit long-range electrostatics. PET-MAD's energies favour large dipoles more than r²SCAN's do, so it probably exaggerates differences between layers. The slab's free faces can set its gap. The melt's height is fixed by an assumed volume for each oxide, which the added thickness mostly repeats.", "note": "This is one small glass. Its step scatters from glass to glass by 0.6 to 1.2 V, depending on the layer, so only the mean of many is a prediction. A state's shares are as the DFT code divides it among the atoms, and another division would give other shares.", "zero_of_the_shifts": "The blank only adds HfO₂ to HfO₂, which should shift nothing, yet its vacuum step lies 0.26 ± 0.05 V from that of the stack with no layer, for an unknown cause. So the zero of these shifts is unsure by about that much, and those from the blank were mostly more negative than the measured ones. This layer's mean shift is negative from the blank and positive from the stack with no layer, so the calculation doesn't show which way it moves a threshold.", "threshold_shift_of_all_cells_V": {"mean": -0.124, "standard_error": 0.075, "cells": 124, "mean_from_the_stack_with_no_layer": 0.142}, "r2SCAN": {"vacuum_step_hafnia_less_silica_eV": -1.341, "slab_gap_eV": 3.825, "highest_filled_state_shares": {"O": 0.93, "Si": 0.0, "Hf": 0.06, "Ge": 0.0, "Lu": 0.01}, "lowest_empty_state_shares": {"O": 0.48, "Si": 0.01, "Hf": 0.42, "Ge": 0.06, "Lu": 0.03}, "threshold_shift_V": -0.218, "largest_force_left_eV_per_angstrom": 0.058, "dopants": {"Ge": {"effective_coordination_number": 4.14, "oxygen_bond_angstrom": 1.762, "share_of_its_oxygens_on_Si": 0.36, "share_of_its_oxygens_on_Hf": 0.43}, "Lu": {"effective_coordination_number": 4.66, "oxygen_bond_angstrom": 2.171, "share_of_its_oxygens_on_Si": 0.41, "share_of_its_oxygens_on_Hf": 0.53}}, "Si_O_Si_bridges": 41, "oxygens_on_one_Si": 14, "O_O_bonds": 0}, "structure_from_the_learned_potentials": {"cell_angstrom": [10.5, 10.5, 29.0], "elements": "O O Si O O O O Si Si O O Si O O O Si O O Si Si Si O O Si O O O Si O O Si Si O O O O O Si Si O O O Si Si O O Si O O Si O O O O O O O O O Si O Si Si O O O O Si Si O O Si O Hf O Hf O Hf Hf O O Hf Hf O O O O Hf O O O O O O O Hf O Hf O Hf O Hf O O Hf O O Hf O O O Hf O Hf O O O O O Hf O O O Hf O O O O Hf Hf O Hf Hf Hf O O O Hf O O O O O Hf Ge Lu O O Lu Ge Ge O Lu O O O O O O O O O Lu O O Ge", "tags": "0111010001010011100100100000110011000100101011101110101000011010111101111122111211212222112221121111121221112222222211111211121212211212222112221111111111111111111111", "positions_angstrom": [[2.293, 9.936, 7.253], [8.36, 10.24, 9.897], [5.346, 0.858, 12.648], [9.332, 6.125, 12.47], [10.026, 10.475, 7.458], [9.709, 3.047, 12.553], [7.614, 9.796, 6.15], [3.198, 8.731, 6.659], [0.568, 2.601, 8.726], [1.562, 2.204, 11.719], [9.346, 1.275, 5.362], [9.414, 3.339, 14.142], [1.461, 1.271, 8.734], [9.196, 4.045, 5.493], [6.12, 9.925, 12.747], [7.193, 6.965, 9.246], [4.109, 8.259, 13.239], [6.15, 9.936, 8.305], [1.002, 10.329, 8.153], [5.668, 2.638, 10.237], [3.392, 6.002, 7.535], [3.493, 7.612, 7.812], [5.29, 5.342, 12.667], [0.441, 7.893, 5.859], [5.853, 1.203, 6.344], [0.282, 7.858, 7.5], [1.754, 5.787, 7.602], [6.083, 5.442, 6.801], [6.454, 8.138, 10.154], [3.721, 0.856, 12.641], [0.398, 6.431, 8.311], [9.341, 2.633, 6.282], [3.066, 5.114, 11.116], [4.055, 2.889, 10.242], [2.081, 8.043, 5.587], [0.166, 2.857, 7.184], [4.703, 9.292, 6.177], [3.095, 4.119, 9.818], [6.062, 10.117, 6.689], [10.09, 9.16, 5.277], [6.852, 7.544, 14.464], [6.029, 2.026, 8.804], [4.344, 3.743, 16.896], [9.2, 10.286, 6.053], [0.556, 9.576, 9.561], [1.607, 3.74, 9.292], [9.803, 9.822, 10.572], [9.614, 5.577, 7.715], [8.963, 8.894, 15.667], [2.639, 2.053, 12.939], [9.999, 2.504, 9.966], [6.267, 6.156, 8.244], [3.227, 7.963, 15.84], [4.55, 5.86, 6.334], [10.082, 0.491, 11.656], [10.116, 6.56, 5.347], [7.469, 5.895, 6.027], [5.995, 3.833, 6.805], [8.076, 2.392, 7.262], [7.261, 9.274, 9.244], [5.949, 1.455, 11.3], [9.087, 5.544, 6.138], [10.466, 2.068, 11.486], [3.85, 4.76, 8.505], [9.523, 8.396, 11.309], [4.963, 2.729, 18.087], [8.1, 8.067, 8.441], [9.53, 6.8, 11.023], [6.465, 2.39, 7.287], [6.605, 3.867, 10.61], [0.214, 6.495, 9.921], [3.722, 4.981, 12.641], [8.288, 4.417, 18.001], [8.096, 0.118, 19.628], [4.747, 0.328, 21.713], [8.239, 1.59, 23.292], [5.599, 9.604, 15.453], [1.327, 6.574, 19.698], [1.744, 1.62, 16.207], [6.485, 2.741, 23.721], [8.093, 6.911, 17.537], [9.972, 8.299, 17.713], [9.985, 4.176, 22.19], [0.11, 1.59, 19.793], [4.746, 5.578, 21.708], [9.992, 0.3, 23.666], [1.236, 0.334, 21.709], [4.741, 6.838, 23.289], [3.005, 0.136, 16.329], [1.276, 8.361, 18.717], [9.995, 7.991, 23.719], [8.242, 8.306, 21.906], [4.744, 8.305, 21.901], [3.431, 6.926, 19.71], [6.51, 4.267, 19.946], [4.74, 1.59, 23.292], [6.447, 9.421, 20.132], [4.887, 8.36, 19.368], [0.562, 2.891, 17.384], [7.049, 2.843, 18.359], [9.981, 4.713, 14.804], [1.237, 1.591, 23.291], [1.186, 8.016, 13.801], [1.236, 3.058, 21.899], [1.238, 6.841, 23.286], [3.208, 9.728, 20.096], [10.041, 4.326, 20.124], [1.094, 3.223, 19.34], [6.496, 0.3, 23.664], [4.739, 3.052, 21.897], [2.988, 5.548, 23.651], [9.992, 9.428, 22.193], [8.235, 5.584, 21.709], [2.988, 4.171, 22.187], [8.236, 3.057, 21.901], [1.231, 5.581, 21.706], [9.785, 6.938, 19.384], [1.292, 5.221, 18.346], [2.562, 1.575, 19.035], [7.124, 8.197, 16.456], [5.767, 1.709, 13.954], [2.989, 7.988, 23.717], [5.267, 8.005, 17.402], [4.433, 1.005, 19.556], [9.851, 9.597, 20.031], [6.49, 5.548, 23.665], [2.966, 4.146, 20.111], [6.489, 7.99, 23.723], [4.627, 5.241, 19.559], [6.495, 9.424, 22.195], [8.247, 0.333, 21.71], [1.183, 10.482, 19.405], [8.062, 5.833, 19.441], [6.488, 4.175, 22.192], [0.318, 10.442, 17.398], [9.987, 2.742, 23.719], [2.989, 0.299, 23.659], [8.241, 6.838, 23.293], [2.988, 2.74, 23.717], [6.17, 6.744, 19.577], [8.037, 9.535, 17.857], [1.241, 8.308, 21.895], [9.986, 5.55, 23.661], [2.992, 9.424, 22.192], [6.5, 2.838, 14.988], [9.941, 7.203, 14.403], [3.012, 3.114, 16.337], [7.172, 2.035, 16.367], [7.227, 4.974, 12.173], [2.791, 7.554, 14.188], [4.153, 9.336, 16.523], [4.294, 5.162, 17.634], [8.956, 0.627, 16.45], [6.445, 1.496, 19.769], [1.782, 1.73, 14.261], [5.454, 4.001, 15.715], [8.124, 6.167, 10.33], [7.731, 3.682, 13.999], [9.668, 2.046, 15.055], [4.741, 10.174, 18.153], [8.554, 1.56, 18.352], [2.886, 5.857, 13.733], [10.185, 4.839, 16.954], [3.474, 3.429, 13.091], [0.076, 6.917, 16.43], [5.66, 8.689, 13.867]]}, "structure_after_r2SCAN": {"cell_angstrom": [10.5, 10.5, 29.0], "elements": "O O Si O O O O Si Si O O Si O O O Si O O Si Si Si O O Si O O O Si O O Si Si O O O O O Si Si O O O Si Si O O Si O O Si O O O O O O O O O Si O Si Si O O O O Si Si O O Si O Hf O Hf O Hf Hf O O Hf Hf O O O O Hf O O O O O O O Hf O Hf O Hf O Hf O O Hf O O Hf O O O Hf O Hf O O O O O Hf O O O Hf O O O O Hf Hf O Hf Hf Hf O O O Hf O O O O O Hf Ge Lu O O Lu Ge Ge O Lu O O O O O O O O O Lu O O Ge", "tags": "0111010001010011100100100000110011000100101011101110101000011010111101111122111211212222112221121111121221112222222211111211121212211212222112221111111111111111111111", "positions_angstrom": [[2.293, 9.936, 7.253], [8.36, 10.2, 9.888], [5.241, 0.522, 12.489], [9.322, 5.969, 12.412], [10.026, 10.475, 7.458], [9.683, 2.908, 12.49], [7.614, 9.796, 6.15], [3.198, 8.731, 6.659], [0.568, 2.601, 8.726], [1.543, 2.086, 11.603], [9.346, 1.275, 5.362], [9.311, 3.045, 14.064], [1.461, 1.271, 8.734], [9.196, 4.045, 5.493], [5.97, 9.567, 12.557], [7.201, 6.948, 9.241], [3.971, 7.917, 13.154], [6.15, 9.936, 8.305], [1.002, 10.329, 8.153], [5.621, 2.502, 10.264], [3.392, 6.002, 7.535], [3.493, 7.612, 7.812], [5.198, 5.167, 12.748], [0.441, 7.893, 5.859], [5.853, 1.203, 6.344], [0.282, 7.858, 7.5], [1.754, 5.787, 7.602], [6.083, 5.442, 6.801], [6.448, 8.111, 10.136], [3.621, 0.578, 12.469], [0.398, 6.431, 8.311], [9.341, 2.633, 6.282], [3.048, 4.988, 11.138], [4.02, 2.799, 10.185], [2.081, 8.043, 5.587], [0.166, 2.857, 7.184], [4.703, 9.292, 6.177], [3.095, 4.062, 9.799], [6.062, 10.117, 6.689], [10.09, 9.16, 5.277], [6.801, 7.193, 14.234], [6.029, 2.026, 8.804], [4.254, 3.355, 16.746], [9.2, 10.286, 6.053], [0.558, 9.543, 9.543], [1.593, 3.742, 9.276], [9.794, 9.732, 10.549], [9.614, 5.577, 7.715], [8.897, 8.518, 15.543], [2.596, 1.807, 12.815], [9.972, 2.442, 9.926], [6.267, 6.156, 8.244], [3.128, 7.602, 15.797], [4.55, 5.86, 6.334], [10.065, 0.388, 11.643], [10.116, 6.56, 5.347], [7.469, 5.895, 6.027], [5.995, 3.833, 6.805], [8.076, 2.392, 7.262], [7.252, 9.253, 9.237], [5.852, 1.187, 11.178], [9.087, 5.544, 6.138], [10.445, 1.954, 11.424], [3.85, 4.76, 8.505], [9.491, 8.299, 11.265], [4.878, 2.345, 17.934], [8.1, 8.051, 8.43], [9.509, 6.701, 10.998], [6.465, 2.39, 7.287], [6.546, 3.692, 10.776], [0.215, 6.438, 9.916], [3.656, 4.733, 12.66], [8.162, 4.033, 17.835], [8.009, -0.289, 19.46], [4.672, -0.159, 21.544], [8.164, 1.103, 23.123], [5.522, 9.206, 15.292], [1.267, 6.145, 19.559], [1.661, 1.237, 16.041], [6.41, 2.254, 23.552], [7.98, 6.549, 17.411], [9.849, 7.903, 17.638], [9.91, 3.688, 22.021], [0.03, 1.108, 19.658], [4.672, 5.09, 21.538], [9.917, -0.188, 23.497], [1.161, -0.154, 21.54], [4.666, 6.35, 23.12], [2.95, -0.221, 16.1], [1.185, 7.924, 18.594], [9.92, 7.503, 23.55], [8.168, 7.819, 21.737], [4.669, 7.817, 21.732], [3.354, 6.464, 19.58], [6.433, 3.819, 19.798], [4.665, 1.103, 23.123], [6.364, 8.98, 19.96], [4.806, 7.912, 19.206], [0.458, 2.463, 17.246], [6.969, 2.428, 18.199], [9.839, 4.412, 14.754], [1.162, 1.103, 23.122], [1.102, 7.752, 13.744], [1.161, 2.57, 21.73], [1.164, 6.354, 23.117], [3.143, 9.265, 19.929], [9.958, 3.819, 19.955], [1.02, 2.746, 19.196], [6.421, -0.188, 23.495], [4.664, 2.564, 21.728], [2.914, 5.061, 23.482], [9.917, 8.94, 22.024], [8.16, 5.096, 21.54], [2.913, 3.684, 22.018], [8.162, 2.569, 21.732], [1.156, 5.094, 21.537], [9.702, 6.441, 19.232], [1.265, 4.774, 18.24], [2.481, 1.113, 18.867], [7.041, 7.814, 16.283], [5.695, 1.291, 13.832], [2.914, 7.501, 23.548], [5.223, 7.611, 17.253], [4.353, 0.571, 19.416], [9.742, 9.117, 19.826], [6.415, 5.061, 23.496], [2.922, 3.64, 19.955], [6.414, 7.502, 23.554], [4.539, 4.774, 19.395], [6.42, 8.936, 22.026], [8.172, -0.155, 21.541], [1.113, 10.028, 19.237], [7.942, 5.412, 19.293], [6.413, 3.688, 22.022], [0.245, 10.026, 17.254], [9.912, 2.254, 23.55], [2.914, -0.189, 23.49], [8.166, 6.35, 23.124], [2.913, 2.252, 23.548], [6.066, 6.296, 19.44], [7.921, 9.166, 17.685], [1.167, 7.82, 21.726], [9.911, 5.062, 23.492], [2.918, 8.936, 22.023], [6.409, 2.444, 14.843], [9.893, 6.87, 14.372], [2.915, 2.722, 16.211], [7.086, 1.632, 16.214], [7.159, 4.901, 12.259], [2.682, 7.226, 14.146], [4.086, 8.982, 16.384], [4.205, 4.78, 17.47], [8.898, 0.243, 16.301], [6.356, 1.063, 19.601], [1.706, 1.436, 14.102], [5.353, 3.599, 15.556], [8.094, 6.096, 10.302], [7.63, 3.354, 13.908], [9.579, 1.713, 14.911], [4.642, 9.777, 17.986], [8.479, 1.169, 18.203], [2.745, 5.514, 13.766], [10.113, 4.463, 16.901], [3.48, 3.149, 13.019], [0.009, 6.53, 16.38], [5.56, 8.325, 13.692]]}, "run_times": ["melt and quench of 2 cells with the learned potential PET-MAD, 64 runs (166 atoms): 2,081 to 5,269 s each on 4 vCPUs (AMD EPYC, Intel Xeon).", "r²SCAN relaxation, 128 runs (166 atoms): 111 to 739 s each on 16 vCPUs (AMD EPYC, Intel Xeon).", "HSE06 single point, 4 runs (166 atoms): 415 to 2,049 s each on 16 vCPUs (AMD EPYC, Intel Xeon)."]}